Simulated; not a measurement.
{"formula": "Ba3Si2P4", "space_group": "C2/c", "property": "dielectric response", "method": {"name": "r²SCAN perturbation theory for the field, and r²SCAN+rVV10 finite displacements for the vibrations, at 0 K", "program": "dft", "known_error": "In our tests against measurements, in r²SCAN, electronic permittivities of main-group and closed-shell compounds were typically 4% too high (65 crystals), and static ones under 20 were 4% off (85, mostly measured at room temperature)."}, "notes": ["In our tests on crystals that have gaps under 1.5 eV and no Pb or Bi, the electronic permittivity was up to 40% off.", "The indices and the reflectance, at normal incidence, hold well below the gap and above the vibrations, and the polarisability is by Clausius and Mossotti's relation. A single permittivity is a mean over directions, and the single index and the reflectance follow from the mean electronic permittivity. The principal indices are listed lowest first, and the birefringence is their spread.", "Tensors have x along a and y in the plane of a and b, and a Born tensor is that of the atom at its site's listed position, with a row for each direction of the field. An element's sites are numbered in the structure's order.", "The listed frequencies are harmonic, at Γ and transverse, with each degenerate set given once. Stability away from Γ wasn't calculated."], "caution": "Some of these results are doubtful; see the notes after them.", "structure": {"cell": {"a": 9.399, "b": 16.993, "c": 7.53, "beta": 122.49}, "sites": [["Ba", "4e", 0, 0.0559, 0.25], ["Ba", "4e", 0, 0.5641, 0.25], ["Ba", "4e", 0, 0.8068, 0.25], ["Si", "8f", 0.1507, 0.3173, 0.3456], ["P", "8f", 0.2392, 0.4239, 0.256], ["P", "8f", 0.2452, 0.1982, 0.2998]], "relaxed_in": "r²SCAN+rVV10", "starting_structure": "a guess, made by putting other elements into another crystal's structure, and relaxing or resizing it with learned potentials"}, "values": {"static_permittivity": 19.1, "electronic_permittivity": 7.96, "ionic_permittivity": 11.1, "refractive_index": 2.82, "principal_refractive_indices": [2.759, 2.826, 2.876], "birefringence": 0.118, "reflectance_below_the_gap": 0.227, "electronic_polarisability_Å3_per_formula_unit": 42.3, "static_permittivity_tensor": [[17.2, 0, -1.7], [0, 16.9, 0], [-1.7, 0, 23.1]], "electronic_permittivity_tensor": [[7.94, 0, 0.13], [0, 8.27, 0], [0.13, 0, 7.66]], "born_charges_e": [{"site": "Ba1", "mean": 2.77, "tensor": [[2.6, 0, 0.51], [0, 3.17, 0], [0.35, 0, 2.55]]}, {"site": "Ba2", "mean": 2.7, "tensor": [[2.54, 0, -0.25], [0, 2.88, 0], [-0.1, 0, 2.69]]}, {"site": "Ba3", "mean": 2.77, "tensor": [[3.57, 0, -0.46], [0, 1.94, 0], [-0.63, 0, 2.81]]}, {"site": "Si", "mean": 1.84, "tensor": [[1.3, 0.32, -0.07], [0.48, 2.52, -0.95], [-0.02, -1.08, 1.69]]}, {"site": "P1", "mean": -3.24, "tensor": [[-3.27, -0.58, 0.03], [-0.71, -3.72, 0.37], [0.08, 0.38, -2.73]]}, {"site": "P2", "mean": -2.72, "tensor": [[-2.39, 0.23, 0.14], [0.21, -2.79, 0.22], [0.14, 0.27, -2.98]]}], "infrared_active_frequencies_cm-1": [37, 70, 77, 79, 90, 99, 103, 117, 134, 160, 163, 201, 204, 210, 213, 223, 254, 307, 322, 411, 413, 418, 423, 472], "permittivity_that_each_adds": [2.8, 0.86, 0.19, 0.2, 0.61, 1.01, 0.15, 1.11, 1.28, 0.03, 0.29, 0.21, 0.31, 0.28, 0.01, 0.11, 0.54, 0.0, 0.18, 0.51, 0.35, 0.0, 0.07, 0.01], "other_optical_frequencies_cm-1": [44, 55, 57, 77, 79, 82, 92, 99, 104, 138, 157, 180, 190, 192, 206, 217, 226, 234, 245, 248, 320, 340, 350, 350, 436, 442, 470], "highest_polar_longitudinal_frequency_cm-1": 475}, "ground_state": {"method": "r²SCAN+rVV10", "program": "dft", "energy_above_hull_meV_per_atom": 5, "magnetic_order": "none"}, "notes_on_the_results": {"notes": ["The least direct gap is only 1.13 eV in r²SCAN+rVV10, whose gaps are usually too narrow, so the electronic permittivity and the figures that grow with it may be too large. In our tests r²SCAN's ε∞ was 7% above measurement in GaAs, but 29% in Cu₂O, whose band edge has d states.", "Of the 11.1 that the ions add to the mean permittivity, 2.80 comes from the vibration at 37 cm⁻¹ (kinetic energy 91% Ba), 1.28 from that at 134 cm⁻¹ (40% Ba, 35% P and 25% Si) and 1.11 from that at 117 cm⁻¹ (67% Ba, 23% P and 10% Si). The polar vibrations' mean frequency, weighted by what each adds and taken over inverse squares, is 65 cm⁻¹.", "The lowest optical vibration's kinetic energy is 91% Ba, and the highest one's 88% Si and 12% P.", "The structure's symmetry forbids piezoelectricity.", "The remaining notes are on the crystal's structure and ground state.", "At its size, the gap in r²SCAN+rVV10 is typically 20 to 40% too narrow, by our tests, and can be under half the real one."]}, "run_times": {"this_property": ["r²SCAN+rVV10 finite-difference Γ-point phonons with their ground state (18 atoms, 48 k-points): 2.8 min on 16 vCPUs (AMD EPYC).", "r²SCAN DFPT permittivity and Born charges with their ground state (18 atoms, 48 k-points, further k-points of its own for the field's response): 57 s on 16 vCPUs (AMD EPYC).", "Together these used 60 vCPU-minutes."]}}